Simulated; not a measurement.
{"formula": "Sc2MgBi", "space_group": "P4/mmm", "property": "magnetic ground state among collinear orders", "method": {"name": "r²SCAN", "program": "dft", "known_error": "On metals with no moment on V to Ni or in an f shell in our tests, it told rightly whether a magnet has a net moment or is an antiferromagnet in 4 of 7, gave moments to 7 of 18 that have no magnetic order, and made weak magnets' moments several times too large. Its competing phases and elements may have used any of our builds. Put on one zero, their energies agreed within 0.13 meV per atom in nine of ten, but about one magnetic run in fifty ended in another state."}, "notes": ["The moments are spins alone, and a site's is that within a sphere whose radius is about 0.4 of its atom's shortest bond.", "The values with spin–orbit coupling rest on a further run, with no atom moved and the spins started along c. All the others leave it out.", "r²SCAN can give a metal moments that are too large, or that the real one lacks, and can choose the wrong order."], "caution": "Some of these results are doubtful; see the notes after them.", "structure": {"cell": {"a": 3.88, "c": 6.32}, "sites": [["Sc", "2g", 0, 0, 0.2594], ["Mg", "1c", 0.5, 0.5, 0], ["Bi", "1d", 0.5, 0.5, 0.5]], "relaxed_in": "r²SCAN", "starting_structure": "a calculated one from the Alexandria database"}, "values": {"magnetic_order": "antiferromagnetic", "kind_of_order_is_decided_in_this_method": true, "net_moment_μB_per_formula_unit": 0.0, "site_moments_μB": {"Sc": [0.46, -0.46], "Bi": [0.04, -0.04]}, "with_spin_orbit": {"sizes_of_spin_moments_μB": {"Sc": 0.46}}, "without_it_on_the_same_k_points": {"sizes_of_spin_moments_μB": {"Sc": 0.46}}, "list_of_orders": [{"order": "the ground state's order (spins opposed in none of the Sc–Sc pairs at 3.06 Å, all at 3.26 Å and none at 3.88 Å)", "energy_meV_per_magnetic_atom": -7.1}, {"order": "spins opposed in none of the Sc–Sc pairs at 3.06 Å, none at 3.26 Å and half at 3.88 Å", "energy_meV_per_magnetic_atom": -5.6}, {"order": "spins opposed in none of the Sc–Sc pairs at 3.06 Å, all at 3.26 Å and half at 3.88 Å", "energy_meV_per_magnetic_atom": -1.0}, {"order": "parallel spins", "energy_meV_per_magnetic_atom": 0}, {"order": "spins opposed in all of the Sc–Sc pairs at 3.06 Å, none at 3.26 Å and half at 3.88 Å (0.2 μB on Sc)", "energy_meV_per_magnetic_atom": 76}]}, "ground_state": {"method": "r²SCAN", "program": "dft", "energy_above_hull_meV_per_atom": 89}, "notes_on_the_results": {"notes": ["By their coarse meshes of k-points, the list's energies can be several meV off.", "Spins are parallel out to 3.04 Å, and opposed in all of the Sc–Sc pairs at 3.28 Å and in none at 3.88 Å. The spins form (001) layers 3.0 to 3.3 Å apart, two up and two down.", "This is the lowest state found from 13 collinear starts. The list's distances and energies, per Sc, are from rougher runs with fewer k-points, on the structure relaxed from parallel spins. With the two compared states relaxed and with the full k-points, this state lies 6.9 meV per Sc below parallel spins. The list leaves out further states, from +5.6 up.", "The ground state's bands, in r²SCAN, touch or overlap only slightly, and that functional can close a real gap."]}}